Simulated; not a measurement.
{"title": "First ligand exchange, on hydroxylated α-Al₂O₃(0001), with 15.3 bridging OH per nm²: TaCl₅ binds at O–H and loses Cl as HCl", "sort": "first ligand exchange", "process": "Steps of this sort occur in a precursor's half-cycle of atomic layer deposition. These molecules and this surface are one of many combinations that were calculated for comparison, and need not be a working process.", "equation": "O–H* + TaCl₅ → O–TaCl₄* + HCl", "notation": "A star marks what is bound to the surface.", "surface": "hydroxylated α-Al₂O₃(0001), with 15.3 bridging OH per nm²", "molecules": ["TaCl₅, tantalum pentachloride", "HCl, hydrogen chloride"], "series": [{"series": "on several surfaces: TaCl₅ binds at X–H and loses Cl as HCl", "what_changes": "the surface", "here": "hydroxylated α-Al₂O₃(0001), with 15.3 bridging OH per nm²"}, {"series": "on hydroxylated α-Al₂O₃(0001), with 15.3 bridging OH per nm²: MCl₅ binds at O–H and loses Cl as HCl", "what_changes": "the central atom M", "here": "Ta"}, {"series": "on hydroxylated α-Al₂O₃(0001), with 15.3 bridging OH per nm²: TaL₅ binds at O–H and loses L as HL", "what_changes": "the ligand L", "here": "Cl"}, {"series": "on hydroxylated α-Al₂O₃(0001), with 15.3 bridging OH per nm²: TaCl₅ loses one Cl after another, the first as it arrives from the gas", "what_changes": "the number of ligands already lost", "here": 0}], "method": {"slab": "The slab was cut from the bulk crystal, with 4 Al–O₃–Al layers, of which the lowest is held. Each outer Al was replaced by three H. Its back is bare and relaxed. The cell has r²SCAN+rVV10's own lattice constants. For this record DFT relaxed all but the 35 held atoms of the slab's 154 (Al₄₉H₂₁O₈₄), in a periodic cell of 12.58 by 12.58 Å at 120° (1.37 nm²) that is 25 Å high.", "dft": "Plane-wave PAW DFT in our DFT code, with a cutoff of 540 eV (around which the plane waves fade out), the Γ point alone, Gaussian smearing of 0.01 eV and a dipole correction. Each gas is one molecule in a box, at the same cutoff. Structures were converged on r²SCAN+rVV10's own forces, to 0.03 eV/Å unless a doubt says otherwise, by our optimiser, in which a learned potential only chooses the next point. Each energy is then a single point with a search for lower electronic states, magnetic ones included. The values in HSE06-D3(BJ), rev-vdW-DF2, RPBE and ωB97M-V are such single points on r²SCAN+rVV10's structures, and not those methods' own minima or saddles. RPBE has no dispersion term, so can put a state that dispersion binds, as it does a large adsorbed molecule, far too high.", "search": "Paths were searched with the potential PET-MAD (PET-MAD-S 1.6, learned from r²SCAN without spin), with D3(BJ) added. From 28 choices of reacting atoms it relaxed 203 poses with the bonds half made, tried to climb from 34 of them to saddles, and drove the bonds from 20 other starts, and found 21 paths, repeats included. The choices were of these sorts: at an OH bonded to two Al, with that group's own hydrogen; at an OH bonded to two Al, with the proton of a neighbour, an OH bonded to two Al; at an OH bonded to two Al, with that group's own hydrogen, from a start that also touches an OH bonded to two Al. A second learned potential made 168 further searches for saddles and relaxed 200 poses of the adsorbed gas. The path that is given began as the second potential's proposal. 5 of the lowest paths were then tried in DFT. The record gives one that runs downhill from the gas if there is one, and otherwise the lowest, preferring those without side reactions. Each saddle has a negative curvature in DFT, and was followed down on both sides. A lower path, or another reaction altogether, may exist. Any barrier between the gas and the path's start wasn't searched for in DFT.", "zero_point_terms": "They are harmonic, from the vibrations of 14 atoms at and around the reacting bonds, with all the others held. Each is for r²SCAN+rVV10's own states, and needn't suit a method whose value is between others.", "warnings": "The optimiser's points go through the program's interface for dynamics, which can warn of a trajectory's energy whenever the search jumps to an unrelated structure. A real change of electronic state at a given structure shows against its single point, and is then listed as a doubt."}, "known_errors": ["This sort of step missed our check against measurements. Against 4 measured apparent activation energies, of silanes with silica's OH and of water with Al–CH₃, with zero-point terms added, r²SCAN+rVV10 was off by 0.27 eV on average (31% of their mean size), and too low in 2. On the same structures the error was 0.26 eV (30%) in HSE06-D3(BJ), 0.28 eV (33%) in rev-vdW-DF2, 0.48 eV (56%) in RPBE. Of 5 differences over 0.3 eV between those cases, r²SCAN+rVV10 had the right sign in 3, and was off by 0.45 eV (55%) on average. One reference was measured in supercritical CO₂, and one is our slope through two measured rates. No barrier of a metal precursor, or on a nitride, was checked. As a rough test of energies, one molecule's ligand exchanges in r²SCAN+rVV10 released this share of a whole cycle's measured heat, which includes the film's condensation: 72% for Al₂O₃.", "In 97 random steps of this kind, searched with one potential, a second search with twice the tries found a path more than 0.1 eV lower, or one with no barrier, in 16, where barriers averaged 0.9 eV. Three slower ones hadn't ended, and neither search can find a mechanism that wasn't among its routes.", "On our structures, mostly of non-metals, VASP's single points repeated 133 of r²SCAN+rVV10's barriers to 0.008 eV on average (1% of their mean size), and 159 reaction energies to 0.012 eV (1%). A finer k-mesh moved such values by under 0.01 eV on average (under 1%), and by 0.17 eV at most.", "Energies are electronic ones, extrapolated to no smearing, with no zero-point, thermal or entropy terms and no spin–orbit coupling. They hold for this slab and coverage, and the slab's size wasn't varied for this case."], "doubts": ["Some of these results are doubtful; see the notes after them."], "reacting_bonds": {"site_and_mechanism": "at an OH bonded to two Al, with the proton of a neighbour, an OH bonded to two Al", "bonds_to_form": ["H144–Cl157", "Ta155–O128"], "bonds_to_break": ["O124–H144"], "pairs_that_the_search_drew_together": ["H151–O124"], "bonds_free_to_break_or_stay": ["Ta155–Cl157", "O128–H151"]}, "outcome": "Two saddles were found on the path. The path's largest rise is from intermediate 1 to the products apart.", "values": [{"quantity": "barrier", "definition": "The energy of saddle 2 less that of intermediate 1. It's the path's largest rise from a minimum to a later saddle.", "eV": {"r²SCAN+rVV10": 0.87, "HSE06-D3(BJ)": 0.87, "rev-vdW-DF2": 0.81, "RPBE": 0.6, "ωB97M-V": 0.92}, "agreement": "The slab's 4 methods with dispersion span 0.11 eV, or 13% of r²SCAN+rVV10's value.", "zero_point_term_to_add_eV": {"r²SCAN+rVV10": -0.1}}, {"quantity": "saddle's energy from the gas", "definition": "The energy of saddle 2 less that of the reactants apart. It's negative where the saddle lies below the gas's level.", "eV": {"r²SCAN+rVV10": -0.81, "HSE06-D3(BJ)": -1.07, "rev-vdW-DF2": -0.75, "RPBE": 0.45, "ωB97M-V": -0.78}, "agreement": "The slab's 4 methods with dispersion agree on the sign, and span 0.32 eV, or 40% of r²SCAN+rVV10's value. RPBE, without dispersion, has the opposite sign to r²SCAN+rVV10.", "zero_point_term_to_add_eV": {"r²SCAN+rVV10": -0.12}}, {"quantity": "reverse barrier, out of an earlier well", "definition": "The energy of saddle 1 less that of intermediate 1. It's the largest such rise on the way back from the path's end. Intermediate 1 comes before the step's own change is complete, and from the path's end back to it the largest rise is only 0.44 eV in r²SCAN+rVV10.", "eV": {"r²SCAN+rVV10": 0.67, "HSE06-D3(BJ)": 0.71, "rev-vdW-DF2": 0.63, "RPBE": 0.52, "ωB97M-V": 0.73}, "agreement": "The slab's 4 methods with dispersion span 0.10 eV, or 15% of r²SCAN+rVV10's value.", "zero_point_term_to_add_eV": {"r²SCAN+rVV10": -0.12}}, {"quantity": "largest rise", "definition": "Each method's own largest rise from one state to a later one, between the reactants and the products, among the states that it calculated. In r²SCAN+rVV10 it's from intermediate 1 to the products apart.", "eV": {"r²SCAN+rVV10": 0.94, "HSE06-D3(BJ)": 0.9, "rev-vdW-DF2": 0.89, "RPBE": 0.6, "ωB97M-V": 0.92}, "agreement": "The slab's 4 methods with dispersion span 0.05 eV, or 5% of r²SCAN+rVV10's value.", "zero_point_term_to_add_eV": {"r²SCAN+rVV10": -0.13}}, {"quantity": "adsorption energy", "definition": "The energy of the path's start less that of the reactants apart. It's negative where the gas binds. The value includes a change of the surface's own, in which Al100–O128 parted. Only places near the reacting sites were searched.", "eV": {"r²SCAN+rVV10": -1.41, "HSE06-D3(BJ)": -1.66, "rev-vdW-DF2": -1.27, "RPBE": -0.01, "ωB97M-V": -1.45}, "agreement": "The slab's 4 methods with dispersion agree on the sign, and span 0.39 eV, or 28% of r²SCAN+rVV10's value.", "zero_point_term_to_add_eV": {"r²SCAN+rVV10": -0.02}}, {"quantity": "reaction energy", "definition": "The energy of the products apart less that of the reactants apart. It's negative where the step releases energy. The surface after was relaxed from this path's end, and may not be in its lowest form.", "eV": {"r²SCAN+rVV10": -0.74, "HSE06-D3(BJ)": -1.04, "rev-vdW-DF2": -0.67, "RPBE": 0.13, "ωB97M-V": -0.92}, "agreement": "The slab's 4 methods with dispersion agree on the sign, and span 0.37 eV, or 50% of r²SCAN+rVV10's value. RPBE, without dispersion, has the opposite sign to r²SCAN+rVV10.", "zero_point_term_to_add_eV": {"r²SCAN+rVV10": -0.15}}, {"quantity": "reaction energy to the lowest product found", "definition": "The same equation's energy, to the lowest product of a separate search over sites and conformers, which a learned potential proposed and DFT relaxed. No path to that product was calculated. This case's series take this value. Its route or site, before it relaxed: at an OH bonded to two Al, with the proton of a neighbour, an OH bonded to two Al. In it O114 is bonded to H135, Al110, Al100 and Ta155; O121 is bonded to Al107, Ta155 and Al100; Ta155 is bonded to O121, O128, O114, Cl160, Cl158, Cl157 and Cl159.", "eV": {"r²SCAN+rVV10": -1.62, "HSE06-D3(BJ)": -1.97, "rev-vdW-DF2": -1.45, "RPBE": -0.07, "ωB97M-V": -1.88}, "agreement": "The slab's 4 methods with dispersion agree on the sign, and span 0.52 eV, or 32% of r²SCAN+rVV10's value. RPBE, without dispersion, has the same sign as r²SCAN+rVV10."}, {"quantity": "reaction energy before anything leaves", "definition": "The energy of the path's end less that of the reactants apart.", "eV": {"r²SCAN+rVV10": -1.25, "HSE06-D3(BJ)": -1.54, "rev-vdW-DF2": -1.13, "RPBE": 0.19, "ωB97M-V": -1.32}, "agreement": "The slab's 4 methods with dispersion agree on the sign, and span 0.41 eV, or 33% of r²SCAN+rVV10's value. RPBE, without dispersion, has the opposite sign to r²SCAN+rVV10.", "zero_point_term_to_add_eV": {"r²SCAN+rVV10": -0.09}}, {"quantity": "desorption energy of what leaves", "definition": "The energy of the products apart less that of the path's end. It includes the surface's relaxation afterwards, and no barrier to it was searched for.", "eV": {"r²SCAN+rVV10": 0.51, "HSE06-D3(BJ)": 0.5, "rev-vdW-DF2": 0.47, "RPBE": -0.06, "ωB97M-V": 0.4}, "agreement": "The slab's 4 methods with dispersion agree on the sign, and span 0.11 eV, or 22% of r²SCAN+rVV10's value. RPBE, without dispersion, has the opposite sign to r²SCAN+rVV10.", "zero_point_term_to_add_eV": {"r²SCAN+rVV10": -0.06}}], "rate_constants": {"about": "log₁₀ of rates in s⁻¹ over one saddle at one site, by harmonic transition-state theory. Each takes its method's energies, and r²SCAN+rVV10's quantum vibrations of the atoms that the zero-point terms cover, with those under 50 cm⁻¹ raised to that. The spread is that of the methods with dispersion. It isn't the whole error, since tunnelling, other paths, anharmonic motion and the other atoms' entropy are left out. None is given where a barrier is too low for the theory, or from a molecule that the method binds by under 3kT. They haven't been checked against measurements, and aren't rates of growth or etching.", "tables": [{"of": "From intermediate 1 over saddle 2.", "rates": [{"celsius": 100, "log10_per_second": {"r²SCAN+rVV10": 2.7, "HSE06-D3(BJ)": 2.6, "rev-vdW-DF2": 3.5, "RPBE": 6.3, "ωB97M-V": 2.0}, "spread_in_decades": 1.5}, {"celsius": 200, "log10_per_second": {"r²SCAN+rVV10": 5.0, "HSE06-D3(BJ)": 4.9, "rev-vdW-DF2": 5.6, "RPBE": 7.8, "ωB97M-V": 4.4}, "spread_in_decades": 1.2}, {"celsius": 300, "log10_per_second": {"r²SCAN+rVV10": 6.4, "HSE06-D3(BJ)": 6.4, "rev-vdW-DF2": 6.9, "RPBE": 8.7, "ωB97M-V": 6.0}, "spread_in_decades": 0.9}, {"celsius": 400, "log10_per_second": {"r²SCAN+rVV10": 7.5, "HSE06-D3(BJ)": 7.4, "rev-vdW-DF2": 7.9, "RPBE": null, "ωB97M-V": 7.1}, "spread_in_decades": 0.8}]}, {"of": "Backwards from intermediate 1 over saddle 1.", "rates": [{"celsius": 100, "log10_per_second": {"r²SCAN+rVV10": 5.5, "HSE06-D3(BJ)": 5.0, "rev-vdW-DF2": 6.1, "RPBE": 7.5, "ωB97M-V": 4.7}, "spread_in_decades": 1.4}, {"celsius": 200, "log10_per_second": {"r²SCAN+rVV10": 7.2, "HSE06-D3(BJ)": 6.8, "rev-vdW-DF2": 7.7, "RPBE": 8.8, "ωB97M-V": 6.5}, "spread_in_decades": 1.2}, {"celsius": 300, "log10_per_second": {"r²SCAN+rVV10": 8.3, "HSE06-D3(BJ)": 8.0, "rev-vdW-DF2": 8.7, "RPBE": null, "ωB97M-V": 7.8}, "spread_in_decades": 0.9}, {"celsius": 400, "log10_per_second": {"r²SCAN+rVV10": 9.0, "HSE06-D3(BJ)": 8.8, "rev-vdW-DF2": 9.4, "RPBE": null, "ωB97M-V": 8.6}, "spread_in_decades": 0.8}]}]}, "states": {"about": "All of these are r²SCAN+rVV10's, unless a key names another method. An atom's number is its place in the cell, and a bonded neighbour is any atom within about 1.3 times the sum of the covalent radii, which at a saddle can be a mere contact. Energies count from the surface before the step, with any arriving gas far away. An imaginary wavenumber is from DFT's curvature along a direction that the optimiser's model gave, so its size is a lower limit. Stiff vibrations are the harmonic ones above 1300 cm⁻¹, of the atoms around the reacting bonds alone. A slab's gap and edges are those of the whole thin slab at its k-points, surface states and underside included, so they aren't the material's own. Where a molecule has no bound empty level, its LUMO is a state of its box. The dipole is the whole cell's, and is positive where its positive end is on top.", "in_order": [{"state": "the surface before the step", "is": "a minimum", "lengths_Å": {"O124–H144": 0.96, "H151–O124": 2.08, "O128–H151": 0.97}, "stiff_vibrations_per_cm": [3614, 3893], "bonded_neighbours_Å": {"O124": "H144 0.96, Al110 1.82, Al103 1.93", "O128": "H151 0.97, Al109 1.82, Al100 1.93", "H144": "O124 0.96", "H151": "O128 0.97"}, "bader_charges_e": {"O124": -1.44, "O128": -1.5, "H144": 0.57, "H151": 0.62}, "gap_eV": {"r²SCAN+rVV10": 5.0, "HSE06-D3(BJ)": 5.69}, "band_edges_from_the_vacuum_eV": {"r²SCAN+rVV10": {"highest_filled": -5.57, "lowest_empty": -0.57}, "HSE06-D3(BJ)": {"highest_filled": -6.32, "lowest_empty": -0.63}}, "dipole_e_Å": 0.84}, {"state": "the arriving gas", "is": "a molecule of TaCl₅", "lengths_Å": {"Ta155–Cl157": 2.27}, "bonded_neighbours_Å": {"Ta155": "Cl156 2.27, Cl158 2.27, Cl157 2.27, Cl160 2.32, Cl159 2.32", "Cl157": "Ta155 2.27"}, "bader_charges_e": {"Ta155": 2.56, "Cl157": -0.5}, "homo_lumo_gap_eV": {"r²SCAN+rVV10": 3.79, "HSE06-D3(BJ)": 4.69}}, {"state": "the path's start", "is": "a minimum", "energy_eV": -1.41, "lengths_Å": {"H144–Cl157": 2.16, "Ta155–O128": 2.03, "O124–H144": 0.96, "H151–O124": 2.4, "Ta155–Cl157": 2.36, "O128–H151": 1.01}, "stiff_vibrations_per_cm": [3023, 3771], "bonded_neighbours_Å": {"O124": "H144 0.96, Al110 1.79, Al103 1.87", "O128": "H151 1.01, Ta155 2.03, Al109 2.20", "H144": "O124 0.96", "H151": "O128 1.01", "Ta155": "O128 2.03, Cl158 2.32, Cl156 2.36, Cl157 2.36, Cl159 2.37, Cl160 2.39", "Cl157": "Ta155 2.36"}, "bader_charges_e": {"O124": -1.49, "O128": -1.32, "H144": 0.6, "H151": 0.64, "Ta155": 2.71, "Cl157": -0.58, "sum over the atoms from the gas": -0.18}, "gap_eV": {"r²SCAN+rVV10": 2.64, "HSE06-D3(BJ)": 3.71}, "dipole_e_Å": -0.33, "other_bonds_since_the_reactants": "Al100–O128 and Al109–O128 parted"}, {"state": "saddle 1", "is": "a saddle", "energy_eV": -1.0, "lengths_Å": {"H144–Cl157": 2.05, "Ta155–O128": 1.89, "O124–H144": 0.98, "H151–O124": 1.21, "Ta155–Cl157": 2.41, "O128–H151": 1.28}, "angles_deg": {"O124–H144–Cl157": 147, "Ta155–Cl157–H144": 97, "Cl157–Ta155–O128": 90, "H151–O128–Ta155": 119}, "imaginary_wavenumber_per_cm": 996, "stiff_vibrations_per_cm": [1645, 3417], "bonded_neighbours_Å": {"O124": "H144 0.98, H151 1.21, Al110 1.87, Al103 2.10", "O128": "Ta155 1.89", "H144": "O124 0.98", "H151": "O124 1.21", "Ta155": "O128 1.89, Cl158 2.36, Cl156 2.37, Cl159 2.39, Cl157 2.41, Cl160 2.43", "Cl157": "Ta155 2.41"}, "bader_charges_e": {"O124": -1.4, "O128": -1.22, "H144": 0.61, "H151": 0.64, "Ta155": 2.71, "Cl157": -0.61}, "gap_eV": {"r²SCAN+rVV10": 3.18, "HSE06-D3(BJ)": 4.1}, "dipole_e_Å": -0.9, "other_bonds_since_the_reactants": "Al100–O128 and Al109–O128 parted"}, {"state": "intermediate 1", "is": "a minimum", "energy_eV": -1.67, "lengths_Å": {"H144–Cl157": 1.91, "Ta155–O128": 1.86, "O124–H144": 1.0, "H151–O124": 1.02, "Ta155–Cl157": 2.45, "O128–H151": 2.55}, "stiff_vibrations_per_cm": [1670, 2751, 3034], "bonded_neighbours_Å": {"O124": "H144 1.00, H151 1.02, Al110 1.93, Al103 2.06", "O128": "Ta155 1.86, Al109 1.97", "H144": "O124 1.00", "H151": "O124 1.02", "Ta155": "O128 1.86, Cl156 2.38, Cl158 2.38, Cl159 2.40, Cl160 2.42, Cl157 2.45", "Cl157": "Ta155 2.45"}, "bader_charges_e": {"O124": -1.41, "O128": -1.26, "H144": 0.63, "H151": 0.66, "Ta155": 2.71, "Cl157": -0.63}, "gap_eV": {"r²SCAN+rVV10": 3.04, "HSE06-D3(BJ)": 3.97}, "dipole_e_Å": -0.96, "other_bonds_since_the_reactants": "Al100–O128 parted"}, {"state": "saddle 2", "is": "a saddle", "energy_eV": -0.81, "lengths_Å": {"H144–Cl157": 1.51, "Ta155–O128": 1.81, "O124–H144": 1.22, "H151–O124": 0.99, "Ta155–Cl157": 3.81, "O128–H151": 2.52}, "angles_deg": {"O124–H144–Cl157": 177, "Ta155–Cl157–H144": 79, "Cl157–Ta155–O128": 85, "H151–O128–Ta155": 115}, "imaginary_wavenumber_per_cm": 66, "stiff_vibrations_per_cm": [1431, 3326], "bonded_neighbours_Å": {"O124": "H151 0.99, H144 1.22, Al110 1.87, Al103 1.98", "O128": "Ta155 1.81, Al109 2.11", "H144": "O124 1.22, Cl157 1.51", "H151": "O124 0.99", "Ta155": "O128 1.81, Cl156 2.28, Cl158 2.33, Cl159 2.38, Cl160 2.39", "Cl157": "H144 1.51"}, "bader_charges_e": {"O124": -1.43, "O128": -1.19, "H144": 0.54, "H151": 0.65, "Ta155": 2.65, "Cl157": -0.66}, "gap_eV": {"r²SCAN+rVV10": 2.62, "HSE06-D3(BJ)": 3.57}, "dipole_e_Å": -0.59, "other_bonds_since_the_reactants": "Al100–O128 parted"}, {"state": "the path's end", "is": "a minimum", "energy_eV": -1.25, "lengths_Å": {"H144–Cl157": 1.37, "Ta155–O128": 1.77, "O124–H144": 1.57, "H151–O124": 0.98, "Ta155–Cl157": 4.58, "O128–H151": 2.51}, "stiff_vibrations_per_cm": [1869, 3525], "bonded_neighbours_Å": {"O124": "H151 0.98, Al110 1.84, Al103 1.97", "O128": "Ta155 1.77, Al109 2.02", "H144": "Cl157 1.37", "H151": "O124 0.98", "Ta155": "O128 1.77, Cl158 2.32, Cl160 2.33, Cl156 2.36, Cl159 2.37", "Cl157": "H144 1.37"}, "bader_charges_e": {"O124": -1.45, "O128": -1.16, "H144": 0.44, "H151": 0.62, "Ta155": 2.64, "Cl157": -0.49}, "gap_eV": {"r²SCAN+rVV10": 2.82, "HSE06-D3(BJ)": 3.91}, "dipole_e_Å": -0.24, "other_bonds_since_the_reactants": "Al100–O128 parted"}, {"state": "the surface after the step", "is": "a minimum", "lengths_Å": {"Ta155–O128": 1.76, "H151–O124": 0.97, "O128–H151": 2.47}, "stiff_vibrations_per_cm": [3666], "bonded_neighbours_Å": {"O124": "H151 0.97, Al110 1.80, Al103 1.89", "O128": "Ta155 1.76, Al109 2.04", "H151": "O124 0.97", "Ta155": "O128 1.76, Cl160 2.34, Cl158 2.34, Cl156 2.35, Cl159 2.36"}, "bader_charges_e": {"O124": -1.49, "O128": -1.14, "H151": 0.62, "Ta155": 2.64}, "gap_eV": {"r²SCAN+rVV10": 2.62, "HSE06-D3(BJ)": 3.73}, "band_edges_from_the_vacuum_eV": {"r²SCAN+rVV10": {"highest_filled": -6.64, "lowest_empty": -4.01}, "HSE06-D3(BJ)": {"highest_filled": -7.41, "lowest_empty": -3.68}}, "dipole_e_Å": 0.02, "other_bonds_since_the_reactants": "Al100–O128 parted"}, {"state": "the leaving gas", "is": "a molecule of HCl", "lengths_Å": {"H144–Cl157": 1.28}, "stiff_vibrations_per_cm": [2971], "bonded_neighbours_Å": {"H144": "Cl157 1.28", "Cl157": "H144 1.28"}, "bader_charges_e": {"H144": 0.29, "Cl157": -0.29}, "homo_lumo_gap_eV": {"r²SCAN+rVV10": 7.77, "HSE06-D3(BJ)": 8.29}}]}, "structures": {"about": "Positions in Å of the reacting groups and the atoms that hold them, with the vacuum along +z. The slab is periodic in its plane, so two bonded atoms may be printed a cell apart. The minima and saddles are r²SCAN+rVV10's.", "the path's start": "Al103 5.41 8.30 11.39; Al109 3.62 3.07 11.74; Al110 2.72 7.78 11.73; O124 4.26 7.32 12.50; O128 3.56 4.48 13.43; H144 4.43 7.33 13.44; H151 4.36 4.99 13.11; Ta155 3.51 4.46 15.46; Cl156 2.63 2.28 15.54; Cl157 4.40 6.64 15.49; Cl158 3.50 4.52 17.78; Cl159 5.71 3.56 15.49; Cl160 1.29 5.34 15.43", "saddle 1": "Al103 5.43 8.27 11.35; Al109 3.63 3.08 11.70; Al110 2.67 7.78 11.71; O124 4.18 7.15 12.61; O128 3.53 4.92 13.46; H144 4.32 7.49 13.52; H151 3.97 6.00 12.92; Ta155 3.50 4.80 15.35; Cl156 2.73 2.56 15.49; Cl157 4.28 7.08 15.53; Cl158 3.43 4.88 17.71; Cl159 5.74 3.98 15.46; Cl160 1.19 5.56 15.38", "saddle 2": "Al103 5.44 8.32 11.36; Al109 3.60 3.10 11.79; Al110 2.71 7.76 11.70; O124 4.28 7.27 12.57; O128 3.35 4.36 13.47; H144 4.36 7.58 13.74; H151 4.62 6.34 12.57; Ta155 3.30 4.25 15.28; Cl156 2.56 2.15 15.76; Cl157 4.43 7.88 15.22; Cl158 3.66 5.34 17.30; Cl159 5.60 3.68 15.43; Cl160 1.13 5.26 15.39", "the path's end": "Al103 5.43 8.32 11.40; Al109 3.60 3.07 11.75; Al110 2.73 7.77 11.73; O124 4.26 7.35 12.66; O128 3.28 4.36 13.27; H144 4.49 7.91 14.11; H151 4.58 6.43 12.69; Ta155 3.23 4.24 15.03; Cl156 1.14 3.25 15.51; Cl157 4.76 8.55 15.29; Cl158 5.28 5.07 15.75; Cl159 4.10 2.09 15.49; Cl160 2.23 6.25 15.67"}, "notes_on_the_results": {"doubts": ["Another proposed path, which might be lower, came to nothing in DFT. The path has a hump, at which no saddle was found.", "This path's product lies 0.9 eV above the lowest that was found in r²SCAN+rVV10, so the rise to it is this path's alone, and the step's may be far lower.", "The barrier counts from intermediate 1, in which a bond has already changed, and which lies 0.26 eV below the whole adsorbed gas."]}, "run_times": ["search for the step's paths with the learned potential PET-MAD and D3(BJ) (160 atoms): 5,197 s on 16 vCPUs (AMD EPYC).", "first guesses at the step's saddles with the learned potential PET-MAD and D3(BJ) (160 atoms): 610 s on 16 vCPUs (AMD EPYC).", "searches for saddles and their ends with a learned potential, and not DFT, 3 runs (160 atoms): 37 to 391 s each on one shared H100.", "turning groups about their bonds, with no energies: 3 s on 4 vCPUs (AMD EPYC).", "relaxations with a learned potential, and not DFT, 2 runs (158 to 160 atoms): 38 to 45 s each on one shared H100.", "checks of the proposed structures with the learned potential PET-MAD and D3(BJ), 2 runs (160 atoms): 51 to 2,390 s each on 8 vCPUs (AMD EPYC).", "r²SCAN+rVV10 relaxation in our DFT code, with the learned potential PET-MAD choosing the steps, 10 runs (154 to 160 atoms): 34 to 98 s each on 16 vCPUs (AMD EPYC, Intel Xeon).", "r²SCAN+rVV10 single point in our DFT code, with a search for lower electronic states, 15 runs (154 to 160 atoms): 48 to 120 s each on 16 vCPUs (AMD EPYC, Intel Xeon).", "r²SCAN+rVV10 relaxation of a molecule in our DFT code, with the learned potential PET-MAD choosing the steps, 2 runs (2 to 6 atoms): 15 to 25 s each on 8 vCPUs (AMD EPYC).", "r²SCAN+rVV10 single point of a molecule in our DFT code, with a search for lower electronic states, 2 runs (2 to 6 atoms): 24 to 27 s each on 8 vCPUs (AMD EPYC).", "r²SCAN+rVV10 search for saddles and their ends in our DFT code, with the learned potential PET-MAD choosing the steps, 3 runs (160 atoms): 697 to 4,847 s each on 16 vCPUs (AMD EPYC, Intel Xeon).", "search for the lowest product with the learned potential PET-MAD and D3(BJ) (160 atoms): 628 s on 16 vCPUs (AMD EPYC).", "rev-vdW-DF2 single point in our DFT code, with a search for lower electronic states, 2 runs (154 to 158 atoms): 30 to 60 s each on 16 vCPUs (AMD EPYC).", "RPBE single point in our DFT code, with a search for lower electronic states, 2 runs (154 to 158 atoms): 27 to 42 s each on 16 vCPUs (AMD EPYC).", "HSE06-D3(BJ) single point in our DFT code, with a search for lower electronic states (158 atoms): 15 s on one H200.", "ωB97M-V single point in our DFT code, with a search for lower electronic states (158 atoms): 25 s on one H100.", "rev-vdW-DF2 single point of a molecule in our DFT code, with a search for lower electronic states, 2 runs (2 to 6 atoms): 20 to 38 s each on 8 vCPUs (AMD EPYC, Intel Xeon).", "RPBE single point of a molecule in our DFT code, with a search for lower electronic states, 2 runs (2 to 6 atoms): 9 to 23 s each on 8 vCPUs (AMD EPYC, Intel Xeon).", "HSE06-D3(BJ) single point of a molecule in our DFT code, with a search for lower electronic states, 2 runs (2 to 6 atoms): 17 to 58 s each on 8 vCPUs (AMD EPYC, Intel Xeon).", "ωB97M-V single point of a molecule in our DFT code, with a search for lower electronic states, 2 runs (2 to 6 atoms): 43 to 98 s each on 8 vCPUs (AMD EPYC, Intel Xeon).", "HSE06-D3(BJ) single point in our DFT code, with a search for lower electronic states (154 atoms): 18 s on one H100.", "ωB97M-V single point in our DFT code, with a search for lower electronic states (154 atoms): 21 s on one H200.", "rev-vdW-DF2 single points on 6 structures in our DFT code, with a search for lower electronic states (160 atoms): 434 s on 16 vCPUs (AMD EPYC).", "RPBE single points on 6 structures in our DFT code, with a search for lower electronic states (160 atoms): 226 s on 16 vCPUs (AMD EPYC).", "HSE06-D3(BJ) single points on 6 structures in our DFT code, with a search for lower electronic states (160 atoms): 71 s on one H200.", "ωB97M-V single points on 6 structures in our DFT code, with a search for lower electronic states (160 atoms): 173 s on one H200.", "r²SCAN+rVV10 force constants by finite differences in our DFT code, 7 runs (154 to 160 atoms): 337 to 922 s each on 16 vCPUs (AMD EPYC).", "r²SCAN+rVV10 force constants by finite differences in our DFT code, 2 runs (2 to 6 atoms): 34 to 253 s each on 8 vCPUs (AMD EPYC, Intel Xeon)."]}